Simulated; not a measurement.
{"formula": "NiTcBr6", "space_group": "P-31m", "property": "magnetic ground state among collinear orders", "method": {"name": "r²SCAN+U+rVV10 (U = 2.4 eV on Ni)", "program": "dft", "known_error": "On oxides and halides with a U in our tests, it told rightly whether a magnet has a net moment or is an antiferromagnet in 158 of 184, missed measured ordered moments by 0.3 μB on average, and gave an order to 10 of 11 that really have none. Its competing phases and elements may have used any of our builds. Put on one zero, their energies agreed within 0.13 meV per atom in nine of ten, but about one magnetic run in fifty ended in another state."}, "notes": ["The moments are spins alone, and a site's is that within a sphere whose radius is about 0.4 of its atom's shortest bond. That holds only a third to three quarters of a 4d or 5d ion's spin."], "caution": "Some of these results are doubtful; see the notes after them.", "structure": {"cell": {"a": 6.456, "c": 6.178}, "sites": [["Ni", "1a", 0, 0, 0], ["Tc", "1b", 0, 0, 0.5], ["Br", "6k", 0.3108, 0, 0.254]], "relaxed_in": "r²SCAN+U+rVV10 (U = 2.4 eV on Ni)", "starting_structure": "a calculated one from the Alexandria database"}, "values": {"magnetic_order": "antiferromagnetic", "kind_of_order_is_decided_in_this_method": true, "net_moment_μB_per_formula_unit": 0.0, "site_moments_μB": {"Ni": [1.57, -1.57], "Tc": [2.16, -2.16]}, "list_of_orders": [{"order": "the ground state's order (spins opposed in all of the Ni–Tc pairs at 3.08 Å, none of the Ni–Ni pairs at 6.17 Å and 2/3 at 6.47 Å)", "energy_meV_per_magnetic_atom": -14.5}, {"order": "Ni opposed to Tc (spins opposed in all of the Ni–Tc pairs at 3.08 Å, none of the Ni–Ni pairs at 6.17 Å and none at 6.47 Å)", "energy_meV_per_magnetic_atom": -13.0}, {"order": "spins opposed in half of the Ni–Tc pairs at 3.08 Å, all of the Ni–Ni pairs at 6.17 Å and 2/3 at 6.47 Å", "energy_meV_per_magnetic_atom": -11.6}, {"order": "parallel spins", "energy_meV_per_magnetic_atom": 0}]}, "ground_state": {"method": "r²SCAN+U+rVV10", "program": "dft", "energy_above_hull_meV_per_atom": 19}, "notes_on_the_results": {"notes": ["By their coarse meshes of k-points, the list's energies can be several meV off.", "The crystal's relaxation began in space group C2/m with 8 atoms in the primitive cell, and ended within 0.03 Å of the higher symmetry of space group P-31m.", "Spins are opposed in all of the Ni–Tc pairs at 3.09 Å. The spins form alternating (102) layers, 2.7 Å apart.", "This is the lowest state found from 14 collinear starts. The list's distances and energies, per Ni or Tc atom, are from rougher runs with fewer k-points, on the structure relaxed from parallel spins. With the two compared states relaxed and with the full k-points, this state lies 15.0 meV per Ni or Tc atom below parallel spins. The list leaves out further states, from −11.1 up.", "The crystal has moments on Tc, which has no U, and in our tests on such compounds the gap in r²SCAN+U+rVV10 was typically a third of HSE06's."]}}